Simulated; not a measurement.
{"formula": "AgAlS0.5Se1.5", "space_group": "I-42d", "property": "random alloy", "of": {"alloy": "AgAl(S1-xSex)2", "x": 0.75}, "method": {"name": "r²SCAN on a special quasirandom cell of 96 atoms, at 0 K and without the entropy of mixing; the gap is HSE06's without spin–orbit coupling, self-consistent on one k-point, plus what a dense mesh adds in the end members, and with degenerate band edges averaged", "program": "The DFT code, and icet 4.0 for the arrangement", "known_error": "In our tests on 14 alloys of tetrahedral semiconductors, the gap (with spin–orbit coupling, where that was calculated) was on average 0.2 eV narrower than the measured one (mostly at low temperature); outside the nitrides the bowing was on average 0.1 eV off, and usually too small; and six alloys' interaction parameters lay on average 0.03 eV from those fitted to phase diagrams, usually above."}, "notes": ["The gap with spin–orbit coupling is HSE06's, less the 0.03 eV that the coupling takes from the end members' gaps in r²SCAN, in proportion.", "The distances are means over each shared site's 4 nearest atoms.", "The formation energy is relative to fcc Ag, fcc Al, orthorhombic S₈ and trigonal Se."], "values": {"band_gap_eV": 2.47, "band_gap_with_spin_orbit_eV": 2.44, "gap_type": "direct", "valence_top_at": "Γ", "conduction_bottom_at": "Γ", "bowing_at_this_x_eV": 0.29, "end_members_gaps_in_this_structure_eV": {"AgAlS2": 3.16, "AgAlSe2": 2.31}, "mixing_energy_meV_per_atom": 3.9, "interaction_parameter_eV_per_shared_site": 0.042, "formation_energy_eV_per_atom": -0.78, "density_g_per_cm3": 4.72, "volume_Å3_per_atom": 23.7, "volume_above_vegards_law_percent": -0.1, "mean_nearest_neighbour_distances_Å": {"Ag–S": 2.57, "Ag–Se": 2.67, "Al–S": 2.27, "Al–Se": 2.39}}, "structure": {"cell": {"a": 5.933, "c": 10.775}, "sites": [["Ag", "4a", 0, 0, 0], ["Al", "4b", 0, 0, 0.5], [{"S": 0.25, "Se": 0.75}, "8d", 0.2893, 0.25, 0.125]], "relaxed_in": "r²SCAN", "starting_structure": "one between the relaxed AgAlS2 and AgAlSe2, both begun in the structure of AgAlS2, which is a measured one from the Crystallography Open Database"}, "ground_state": {"method": "r²SCAN", "program": "dft", "energy_above_hull_meV_per_atom": 4}, "notes_on_the_results": {"notes": ["The structure is the supercell's average, in AgAlS2's symmetry, and the atoms lie up to 0.27 Å from its sites. A learned potential took the relaxation's first steps, and DFT finished it.", "Another structure of this formula, one from OQMD in space group C2, lies 1 meV per atom below the crystal, which counts as a tie, and has nearly the same volume."]}, "run_times": {"this_property": ["r²SCAN single point, 6 runs (8 atoms): from 5 s (245 k-points) to 20 s (96 k-points) on 4 vCPUs (AMD EPYC), summing to 72 s.", "r²SCAN relaxation, 2 runs (8 atoms, 75 k-points, 4 steps): 5 to 14 s each on 4 vCPUs (AMD EPYC).", "r²SCAN relaxation (96 atoms, 2×2×2 k-mesh, 4 steps): 2.1 min on 16 vCPUs (AMD EPYC).", "r²SCAN single point with band energies, 6 runs (8 atoms): from 5 s (75 k-points, bands at 39 k-points) to 16 s (75 k-points, bands at 49 k-points) on 4 vCPUs (AMD EPYC), summing to 51 s.", "r²SCAN single point with band energies (96 atoms, 1 k-point, bands at 9 k-points): 89 s on 16 vCPUs (AMD EPYC).", "The learned potential PET-MAD, first guess at the structure, which DFT may not use (8 atoms): 10 s on 4 vCPUs (AMD EPYC).", "The learned potential PET-MAD, relaxations of the shaken end members, with the choice of their supercell (96 atoms): 66 s on 4 vCPUs (AMD EPYC).", "HSE06 single point with band energies, 4 runs (8 atoms, bands at 4 k-points): from 19 s to 34 s (both of those: 12 k-points) on 16 vCPUs (AMD EPYC), summing to 1.9 min.", "icet and the learned potential PET-MAD, search for a special quasirandom structure, and its relaxation to start DFT from (96 atoms): 46 s on 4 vCPUs (Intel Xeon).", "r²SCAN+SOC single point with band energies, 2 runs (8 atoms, 12 k-points, bands at 4 k-points): 16 to 26 s each on 4 vCPUs (AMD EPYC).", "HSE06 single point with unfolded bands (96 atoms, 1 k-point, bands at 3 k-points): 31 min on 32 vCPUs (Intel Xeon).", "Together these used 18 vCPU-hours.", "Its runs, timed or not, include those on its pure end members."]}}